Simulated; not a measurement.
{"formula": "Cs2AgVS4", "space_group": "Fddd", "property": "Bader charges", "method": {"name": "r²SCAN+rVV10, with Bader's analysis of the density", "program": "our DFT code", "known_error": "In our tests on over 100 crystals, our DFT code's and VASP's mean charges of an element differed by 0.01 e in the median, and by about 0.3 e at most, in perchlorates, where our DFT code's match a calculation with all the electrons."}, "notes": ["A Bader charge is not an oxidation state: in a salt it's usually smaller, and in an alloy it also counts how the atoms share the space.", "Our own script averages the atoms' charges, and gives any maximum of the density on a bond between two like atoms of a non-metal or metalloid to those atoms.", "The remaining notes are on the crystal's structure and ground state.", "r²SCAN+rVV10 puts Cu's and Ag's filled d levels too high, so such a compound's gap is typically 0.6 to 1.1 eV too narrow, and can close."], "values": {"mean_charges_e": {"Cs": 0.83, "Ag": 0.36, "V": 1.59, "S": -0.9}, "mean_basin_volumes_Å3": {"Cs": 37.8, "Ag": 21.7, "V": 9.5, "S": 33.7}}, "structure": {"origin_choice": 2, "cell": {"a": 5.812, "b": 13.916, "c": 23.981}, "sites": [["Cs", "16g", 0.125, 0.125, 0.4448], ["Ag", "8a", 0.125, 0.125, 0.125], ["V", "8b", 0.125, 0.125, 0.625], ["S", "32h", 0.0799, 0.2823, 0.9283]], "relaxed_in": "r²SCAN+rVV10", "starting_structure": "a measured one from the Crystallography Open Database"}, "ground_state": {"method": "r²SCAN+rVV10", "program": "our DFT code", "energy_above_hull_meV_per_atom": 0, "magnetic_order": "none"}, "run_times": {"this_property": ["Our DFT code, r²SCAN+rVV10 single point with Bader charges (16 atoms, 80 k-points): 17 s on 16 vCPUs (AMD EPYC)."]}}